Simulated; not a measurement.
{"formula": "CsAmTe2", "space_group": "R-3m", "property": "Bader charges", "method": {"name": "r²SCAN+rVV10, with Bader's analysis of the density", "program": "our DFT code", "known_error": "In our tests on over 100 crystals, our DFT code's and VASP's mean charges of an element differed by 0.01 e in the median, and by about 0.3 e at most, in perchlorates, where our DFT code's match a calculation with all the electrons."}, "notes": ["A Bader charge is not an oxidation state: in a salt it's usually smaller, and in an alloy it also counts how the atoms share the space.", "Our own script averages the atoms' charges, and gives any maximum of the density on a bond between two like atoms of a non-metal or metalloid to those atoms.", "Electrons between the atoms, as in an electride, count as an atom's unless the density has a maximum there.", "The values leave out spin–orbit coupling.", "The remaining notes are on the crystal's structure and ground state.", "Nearly all the compounds of Am from which the hull is built are copies of like elements' compounds, so a missing competing phase is likelier than usual.", "A partly filled 5f shell has several states in r²SCAN, and a calculation can end in one that is up to 0.1 eV per atom above the lowest, with another gap and another ranking of the magnetic orders. In our tests, r²SCAN's volumes for metals with moments on americium ran from 4 to 15% too large. In our tests against measurement, r²SCAN bound trivalent americium too weakly, by about 0.8 eV for each Am atom, and tetravalent by 0.4. So it can make americium divalent where it really isn't.", "The ground state's moments on americium are the spins alone, without the orbital moments that spin–orbit coupling brings. In trivalent americium, the usual kind, the orbital moment cancels the spin, so americium may really have no moment.", "DFT can miss strong correlation in the 5f bands of americium, so the real states at the Fermi level may be quite different.", "r²SCAN+rVV10 can give a metal moments that are too large, or that the real one lacks, and can choose the wrong order."], "caution": "The crystal's structure or ground state is in some doubt; see the notes after the results.", "values": {"mean_charges_e": {"Cs": 0.76, "Am": 1.51, "Te": -1.13}, "mean_basin_volumes_Å3": {"Cs": 40.9, "Am": 23.6, "Te": 49.5}}, "structure": {"cell": {"a": 4.645, "c": 26.256}, "sites": [["Cs", "3a", 0, 0, 0], ["Am", "3b", 0, 0, 0.5], ["Te", "6c", 0, 0, 0.2303]], "relaxed_in": "r²SCAN+rVV10", "starting_structure": "a guess, made by putting other elements into another crystal's structure, with its cell estimated from like compounds, by learned potentials and a fit to DFT's volumes"}, "ground_state": {"method": "r²SCAN+rVV10", "program": "our DFT code", "energy_above_hull_meV_per_atom": 12, "magnetic_order": "ferromagnetic", "kind_of_order_is_decided_in_this_method": false}, "notes_on_the_results": {"notes": ["The remaining notes are on the crystal's structure and ground state.", "The magnetic order is undecided, since the lowest states are too close to rank with confidence."]}, "run_times": {"this_property": ["Our DFT code, r²SCAN+rVV10 single point with Bader charges (4 atoms, 1,350 k-points, spin-polarised): 32 s on 16 vCPUs (Intel Xeon)."]}}